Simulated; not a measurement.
{"material": "amorphous Ge₁₅As₁₀Te₄₆Se₂₉", "nominal_atomic_percent": {"As": 10.0, "Ge": 15.0, "Se": 29.0, "Te": 46.0}, "how_its_cells_were_made": "A learned potential (a NEP) cooled 6 melts of about 100 atoms (starting temperature 1200 K) at 0.7 K/ps, under 0.3 GPa, and another, PET-MAD, annealed them. VASP, in r²SCAN+rVV10 without spin, then relaxed each glass's atoms and volume at 0 K. The melts were cooled under a load, which was chosen to bring six trial glasses near their measured densities. So fast a quench leaves more disorder than a real glass has, and the composition may really crystallise or unmix.", "cell": "Number 5 of 6. One cell's values scatter about the glass's.", "atoms_in_the_cell": {"As": 10, "Ge": 15, "Se": 29, "Te": 46}, "structure": {"method": "A learned potential's quench, last relaxed in r²SCAN+rVV10 by our DFT code.", "cubic_cell_side_angstrom": 14.885, "positions_angstrom": {"As": [[6.48, 0.74, 2.92], [3.41, 11.23, 5.39], [1.63, 1.7, 1.97], [1.0, 8.14, 10.25], [4.08, 13.39, 6.42], [2.07, 3.72, 0.47], [8.66, 10.31, 13.38], [5.63, 10.29, 4.83], [10.4, 11.85, 7.29], [10.39, 6.28, 0.73]], "Ge": [[13.82, 11.63, 0.81], [3.14, 1.79, 5.78], [2.23, 2.97, 9.08], [5.45, 4.01, 7.89], [4.67, 1.71, 14.64], [9.65, 2.29, 3.56], [7.18, 13.39, 3.86], [3.25, 11.16, 11.35], [7.34, 7.09, 14.15], [12.16, 9.48, 3.53], [5.03, 3.24, 11.36], [1.71, 11.57, 8.63], [13.8, 10.72, 6.56], [10.38, 14.61, 5.07], [4.1, 6.87, 12.36]], "Se": [[14.02, 11.38, 13.34], [3.3, 4.64, 12.17], [3.53, 14.69, 4.46], [2.58, 1.42, 13.64], [9.5, 12.77, 3.85], [0.0, 8.68, 6.23], [6.77, 5.51, 6.63], [8.58, 1.27, 5.46], [5.38, 1.96, 6.68], [12.21, 10.68, 8.35], [3.29, 4.9, 8.1], [8.41, 1.52, 1.68], [8.31, 8.96, 0.45], [13.12, 13.8, 1.46], [12.76, 11.53, 4.59], [6.73, 3.96, 9.88], [0.3, 10.45, 10.2], [6.38, 2.23, 13.02], [11.47, 14.11, 7.1], [0.45, 12.56, 6.88], [3.79, 1.59, 10.21], [5.01, 7.08, 14.56], [6.05, 11.56, 2.81], [11.96, 10.14, 1.25], [8.25, 5.19, 0.38], [6.29, 10.72, 13.4], [2.73, 13.22, 9.95], [4.49, 3.53, 1.24], [11.69, 1.04, 3.58]], "Te": [[12.54, 8.56, 13.0], [6.28, 6.87, 2.97], [3.01, 10.43, 0.56], [5.55, 7.95, 10.53], [14.6, 7.13, 0.78], [1.07, 11.25, 2.31], [9.41, 11.74, 9.78], [1.94, 5.95, 2.07], [14.86, 2.57, 3.78], [4.12, 8.41, 3.72], [8.01, 14.24, 13.62], [14.12, 7.69, 3.72], [1.26, 1.18, 7.49], [0.21, 4.19, 10.25], [13.43, 1.72, 13.07], [3.47, 9.9, 7.68], [11.91, 4.25, 1.53], [8.04, 7.15, 11.65], [12.26, 2.55, 7.29], [13.36, 7.39, 10.52], [0.37, 0.4, 11.39], [6.8, 10.88, 9.13], [9.81, 2.68, 12.52], [13.12, 4.78, 5.97], [12.05, 3.01, 10.94], [9.62, 0.12, 11.4], [10.22, 4.75, 3.94], [11.93, 13.03, 12.42], [10.31, 5.72, 9.04], [5.95, 4.55, 4.38], [9.59, 8.78, 3.77], [8.94, 9.02, 6.39], [6.71, 13.17, 6.4], [14.82, 5.88, 8.08], [0.33, 0.06, 0.3], [14.13, 4.61, 14.33], [2.79, 12.53, 13.63], [5.87, 12.22, 11.36], [13.39, 13.63, 10.17], [5.35, 14.36, 0.9], [9.65, 3.38, 7.68], [10.9, 6.26, 13.03], [1.87, 8.17, 12.73], [2.25, 3.95, 4.54], [9.56, 12.39, 14.88], [11.0, 7.12, 6.81]]}}, "density": {"method": "The volume that VASP's r²SCAN+rVV10 gave after the learned potential's quench.", "known_error": "It was about 4% under the measured density in 32 chalcogenide glasses and films.", "g_per_cm3": 5.03}, "thermal_conductivity": {"method": "Calculated by the harmonic theory of Allen and Feldman, in r²SCAN+rVV10 without spin, by our plane-wave PAW DFT code. That relaxed the cell's atoms again at its volume, to 0.003 eV/Å, and found its force constants by perturbation theory, at 300 eV and Γ. They were interpolated to 4×4×4 wavevectors. The long-ranged forces of the Born charges are left out in this cell, where the filled and empty levels at that k-point, which may be a defect's, lie within 0.5 eV, and the levels there are smeared by 0.05 eV. A mode's diffusivity sums its couplings to the others by the heat flux, and we gave that sum's delta function a Gaussian's standard deviation of 0.31 meV, which is four spacings of the lower half of the modes. The modes have Bose–Einstein statistics, and the structure is frozen at every temperature. Anharmonicity, the long free paths of sound waves, any electrons' heat and a film's interfaces are left out.", "known_error": "It usually reads low, and it failed its check on changes. For about 35 chalcogenide glasses and films at room temperature, it gave a median of about 0.75 of the measured value, and 0.6 to 1.15 for eight in ten. Most bulk selenides read about 0.7, as did Ge₂Sb₂Te₅, the best-measured film, while one laboratory's films and two Te-rich glasses mostly read high. It followed the changes among bulk Ge–Ga–Se glasses, but among like tellurides it did worse than assuming none. Other temperatures are unchecked, and many such glasses soften or crystallise below 600 K.", "at_300_k_w_per_m_k": 0.131, "along_x_y_and_z_at_300_k_w_per_m_k": [0.133, 0.131, 0.128], "by_temperature_w_per_m_k": {"100 K": 0.123, "150 K": 0.128, "200 K": 0.129, "250 K": 0.13, "300 K": 0.131, "400 K": 0.131, "500 K": 0.131, "600 K": 0.131}}, "run_times": ["r²SCAN+rVV10 relaxation, perturbation theory and Allen–Feldman sums in our DFT code (100 atoms): 3,113 s on 16 vCPUs (AMD EPYC)."]}